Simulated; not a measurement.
{"formula": "Li5MnCl8", "space_group": "Cmmm", "property": "magnetocrystalline anisotropy and orbital moments", "method": {"name": "r²SCAN with spin–orbit coupling, in the projected form, by second variation", "program": "dft", "known_error": "Our tests hardly cover such a crystal, and so don't give its error. r²SCAN has no unique form for spins that can tilt. On 60 random magnets with small cells, in the DFT code but with older PAW data and coarser k-meshes, the spin–orbit part in its multicollinear form, which we trust less, differed from the projected form's by a median of 21%, and had the other sign for 6. In the projected form, second variation came within 10% of self-consistent runs for 56 of the 58 of those that had both."}, "notes": ["These values belong to the calculated collinear order, which may well not be the real one, and another order would have others.", "None of the insulators with first-row d³ or high-spin d⁵ ions that we set against measurement had a measured anisotropy over 0.3 meV per magnetic atom. Where the calculated one was larger, PBE and r²SCAN have differed by as much as a factor of two or three.", "The anisotropy is for 0 K, and includes the dipolar energy. We haven't tested the orbital moments against measurements.", "An element's sites are numbered as they come in the structure.", "The remaining notes are on the crystal's structure and ground state.", "In our tests on five chlorides and bromides, the gap in r²SCAN with a U was up to 1.5 eV too narrow.", "r²SCAN+U can choose the wrong magnetic order, or give one to a crystal that really has none."], "caution": "Some of these results are doubtful; see the notes after them.", "structure": {"cell": {"a": 7.12, "b": 10.662, "c": 7.11}, "sites": [["Li", "2a", 0, 0, 0], ["Li", "8m", 0.25, 0.25, 0.2429], ["Mn", "2d", 0, 0, 0.5], ["Cl", "4i", 0, 0.243, 0], ["Cl", "4j", 0, 0.242, 0.5], ["Cl", "8o", 0.231, 0, 0.2685]], "relaxed_in": "r²SCAN+U (U = 1.7 eV on Mn)", "starting_structure": "a calculated one, made by putting other elements into a structure from the Materials Project or the Crystallography Open Database and relaxing it with the learned potential PET-OMat"}, "values": {"anisotropy_constant_MJ_per_m3": 0.23, "anisotropy_energy_meV_per_magnetic_atom": 0.38, "easy_axis": "b", "direction_is_clear_of_the_known_error": null, "orbital_moments_μB": {"spins along b": {"Mn": -0.007}, "spins along a": {"Mn": 0.005}}}, "ground_state": {"method": "r²SCAN+U", "program": "dft", "energy_above_hull_meV_per_atom": 4, "magnetic_order": "antiferromagnetic"}, "notes_on_the_results": {"notes": ["In the calculated order, spins are opposed in all of the Mn–Mn pairs at 6.41 Å and in half at 7.11 Å. The real crystal's pattern can be another.", "These values may be far off, even in sign, since it is an insulator whose Mn has 4 of one spin's d orbitals, and none of the other's, over 80% full.", "Spin–orbit coupling is added to the collinear state by second variation. In r²SCAN the spin moments within atomic spheres are Mn ±3.67, Cl2 ±0.06 μB. This calculation leaves out the U, so its moments and gap differ from the ground state's. Without spin–orbit coupling, and on a rough k-mesh, the gap is about 0.8 eV.", "The easiest direction comes out as b. Spins along a cost 0.380 meV per magnetic atom more, and along c, the hardest, 0.390. The barrier between the first two is K = 0.225 MJ/m³.", "In meV per magnetic atom, the energy along a less that along b is made of +0.379 from spin–orbit coupling in second variation and +0.000 from the dipolar fields between the atoms (without a sample's shape). Half the change in each element's spin–orbit energy is Li +0.000, Mn +0.476, Cl −0.093. That splits what two elements cause together equally between them, and would add up to the first part if second order were exact.", "Orbital moments are means over a site's atoms, projected on orthogonalised (Löwdin) atomic orbitals, in second variation, and positive where parallel to the atom's spin.", "The dipolar part is summed over the spin density of the run without spin–orbit coupling. It leaves out each atom's field on itself, taking an atom to be all the points that lie nearest to it. With touching spheres as the atoms, it would be +0.004 meV per magnetic atom, in place of +0.000.", "In its projected form, r²SCAN sees the spin density only along the direction that is being tested, so a tilt of the spins away from that direction has no exchange field.", "The finest k-mesh has 360 points, with a smearing of 0.05 eV. The directions are compared by their free energies at that smearing. The PAW data and the cutoff, of 528 eV, are the defaults of the DFT code."]}, "run_times": {"this_property": ["r²SCAN single point (28 atoms, 45 k-points, spin-polarised): 13 s on 8 vCPUs (Intel Xeon).", "NumPy and SciPy, dipolar sum over the spin density: 14 s on 8 vCPUs (Intel Xeon).", "r²SCAN single point with force-theorem magnetic anisotropy, continued from the converged state (28 atoms, 45 k-points, 360-point k-mesh for the non-self-consistent bands, spin-polarised): 2.7 min on 8 vCPUs (Intel Xeon).", "Together these used 25 vCPU-minutes."]}}